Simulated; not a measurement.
{"series": "H, at the dangling bond that H123 leaves in a stack of SiO₂ on Si(110), and in stacks of the same bonding, by the channel's share of Ge", "what_changes": "the channel's share of Ge", "about": "These values are gathered from the members' own records, and the series may have further members that aren't given here. A pair of members is compared in the methods that have both. The methods disagree on it if two put it in opposite orders, each by more than any stated margin, and it's otherwise too close to tell if one is within that margin. Signs are counted likewise. A percentage is null where the mean size is within the margin. Agreement between methods doesn't show that they're right.", "quantities": [{"quantity": "the binding energy against the free atoms or radicals, in eV, with the Fermi level at mid-gap in the material that each member names", "methods_and_checks": [{"for": ["0%: a dangling bond on Si, backed by two O and one Si, with Si"], "about": "Plane-wave PAW DFT, with waves that fade out about a cutoff of 510 eV and end at 561, the one k-point (¼, ¼, ¼) and 0.01 eV of Gaussian smearing. The meta-GGA r²SCAN and the screened hybrid HSE06 each relaxed all the atoms, at a fixed lattice. The learned potential PET-MAD proposed the forms. Each defect is in its lowest held charge, and a group such as OH is whole unless a note says otherwise. A layer's band edges are calculated apart, in the same functional on a k-mesh, and lined up by the potential at its inner atoms. They are the bulk material's, and lack a thin layer's confinement, though a monolayer's are those of the lone sheet. A crystal's have r²SCAN's shift from spin–orbit coupling, which nothing else has, and a glass's lie in the tails of its bands. Against 10 measured activation energies of H₂'s reaction with dangling bonds and of the H's loss, with zero-point terms, HSE06 was 0.35 eV off on average (16% of their size). That missed our marks, but beat predicting no change between like cases. The others' mean misses were: HISS 0.36 eV (17%), r²SCAN 0.39 eV (18%). At the Si and Ge of a channel, its barriers counted from H₂ in the gas were on average 0.33 eV too low (21%), and its energies to free an H atom 0.48 eV too high (18%). Some of the measured barriers count from H₂ dissolved in the oxide, which could move that first error by 0.1 eV (6%) either way. Those are all in Si, SiGe, SiC or SiO₂, and no other material's, passivant's or step's energy was checked. r²SCAN's anharmonic X–H stretches were on average 2.6% from 12 measured ones, some of them on free surfaces. That failed our check, as it did no better between like cases than predicting no change. Against 10 measured levels of dangling bonds at Si and SiC under SiO₂, HSE06 was 0.58 eV off on average (28% of the gap). That failed our check, as it did no better between like cases than predicting no change. On Si its +1/0 levels were on average 0.31 eV too low (28%), and its 0/−1 levels 0.13 eV too high (12%). On SiC those of a C adatom over a second-layer C, which may not be the measured centre, were 2.01 eV too high (62%). Against 46 measured levels of main-group defects in bulk crystals, placed in the middle of such stacks' channels, HSE06 gave a value for 43, and was 0.13 eV off on average (7% of the gap). That missed our marks, but beat predicting no change between like cases. Against 24 measured levels of transition metals placed likewise, HSE06 was 0.18 eV off on average (13% of the gap). That passed our check. Against 9 measured levels in insulators, which are less surely assigned, HSE06 gave a value for 7, and was 0.54 eV off on average (8% of the insulator's calculated gap), mostly too low. That missed our marks, but beat predicting no change between like cases. Against 36 measured valence offsets at insulators, HSE06 was 0.73 eV off on average (36% of their size), mostly too low. That missed our marks, but beat predicting no change between like cases. HSE06's isotropic hyperfine couplings were a median of 22% from 9 measured ones. That missed our marks, but beat predicting no change between like cases. For SiO₂ on Si(110), the HSE06 barrier for holes from Si into amorphous SiO₂, as a mean over its interfaces, is 0.91 eV (20%) under the median of 4 laboratories' measurements. For SiO₂ on Si(110), the HSE06 barrier for electrons from the valence edge of Si into amorphous SiO₂, as a mean over its interfaces, is 0.33 eV (8%) under the median of 2 laboratories' measurements."}, {"for": ["25%: a dangling bond on Si, backed by two O and one Si, with Si₀.₇₅Ge₀.₂₅"], "about": "Plane-wave PAW DFT, with waves that fade out about a cutoff of 510 eV and end at 561, the one k-point (¼, ¼, ¼) and 0.01 eV of Gaussian smearing. The meta-GGA r²SCAN and the screened hybrid HSE06 each relaxed all the atoms, at a fixed lattice. The learned potential PET-MAD proposed the forms. Each defect is in its lowest held charge, and a group such as OH is whole unless a note says otherwise. A layer's band edges are calculated apart, in the same functional on a k-mesh, and lined up by the potential at its inner atoms. They are the bulk material's, and lack a thin layer's confinement, though a monolayer's are those of the lone sheet. A crystal's have r²SCAN's shift from spin–orbit coupling, which nothing else has, and a glass's lie in the tails of its bands. Against 10 measured activation energies of H₂'s reaction with dangling bonds and of the H's loss, with zero-point terms, HSE06 was 0.35 eV off on average (16% of their size). That missed our marks, but beat predicting no change between like cases. The others' mean misses were: HISS 0.36 eV (17%), r²SCAN 0.39 eV (18%). At the Si and Ge of a channel, its barriers counted from H₂ in the gas were on average 0.33 eV too low (21%), and its energies to free an H atom 0.48 eV too high (18%). Some of the measured barriers count from H₂ dissolved in the oxide, which could move that first error by 0.1 eV (6%) either way. Those are all in Si, SiGe, SiC or SiO₂, and no other material's, passivant's or step's energy was checked. r²SCAN's anharmonic X–H stretches were on average 2.6% from 12 measured ones, some of them on free surfaces. That failed our check, as it did no better between like cases than predicting no change. Against 10 measured levels of dangling bonds at Si and SiC under SiO₂, HSE06 was 0.58 eV off on average (28% of the gap). That failed our check, as it did no better between like cases than predicting no change. On Si its +1/0 levels were on average 0.31 eV too low (28%), and its 0/−1 levels 0.13 eV too high (12%). On SiC those of a C adatom over a second-layer C, which may not be the measured centre, were 2.01 eV too high (62%). Against 46 measured levels of main-group defects in bulk crystals, placed in the middle of such stacks' channels, HSE06 gave a value for 43, and was 0.13 eV off on average (7% of the gap). That missed our marks, but beat predicting no change between like cases. Against 24 measured levels of transition metals placed likewise, HSE06 was 0.18 eV off on average (13% of the gap). That passed our check. Against 9 measured levels in insulators, which are less surely assigned, HSE06 gave a value for 7, and was 0.54 eV off on average (8% of the insulator's calculated gap), mostly too low. That missed our marks, but beat predicting no change between like cases. Against 36 measured valence offsets at insulators, HSE06 was 0.73 eV off on average (36% of their size), mostly too low. That missed our marks, but beat predicting no change between like cases. HSE06's isotropic hyperfine couplings were a median of 22% from 9 measured ones. That missed our marks, but beat predicting no change between like cases."}], "members": [{"member": "0%: a dangling bond on Si, backed by two O and one Si, with Si", "note": "At mid-gap HSE06 has the charge +1 when bare, and 0 with the passivant.", "HSE06": 3.76, "HISS": 3.82, "r²SCAN": 3.83}, {"member": "25%: a dangling bond on Si, backed by two O and one Si, with Si₀.₇₅Ge₀.₂₅", "HSE06": 3.8, "HISS": 3.88, "r²SCAN": 3.82}], "agreement": {"margin": 0.05, "all methods": {"on_each_member's_sign": {"agree": 2, "disagree": 0}, "on_each_pair's_order": {"agree": 0, "disagree": 0, "too_close_to_tell": 1}}, "HISS against HSE06": {"on_each_member's_sign": {"agree": 2, "disagree": 0}, "on_each_pair's_order": {"agree": 0, "disagree": 0, "too_close_to_tell": 1}, "mean_difference": 0.07, "mean_absolute_difference_as_percent_of_the_mean_size": 1.9, "mean_absolute_difference_in_changes_between_members_as_percent_of_their_mean_size": null}, "r²SCAN against HSE06": {"on_each_member's_sign": {"agree": 2, "disagree": 0}, "on_each_pair's_order": {"agree": 0, "disagree": 0, "too_close_to_tell": 1}, "mean_difference": 0.045, "mean_absolute_difference_as_percent_of_the_mean_size": 1.2, "mean_absolute_difference_in_changes_between_members_as_percent_of_their_mean_size": null}}}, {"quantity": "the energy that passivation takes up, in eV, with atoms exchanged with their elements and the Fermi level at mid-gap in the material that each member names", "methods_and_checks": [{"for": ["0%: a dangling bond on Si, backed by two O and one Si, with Si"], "about": "Plane-wave PAW DFT, with waves that fade out about a cutoff of 510 eV and end at 561, the one k-point (¼, ¼, ¼) and 0.01 eV of Gaussian smearing. The meta-GGA r²SCAN and the screened hybrid HSE06 each relaxed all the atoms, at a fixed lattice. The learned potential PET-MAD proposed the forms. Each defect is in its lowest held charge, and a group such as OH is whole unless a note says otherwise. A layer's band edges are calculated apart, in the same functional on a k-mesh, and lined up by the potential at its inner atoms. They are the bulk material's, and lack a thin layer's confinement, though a monolayer's are those of the lone sheet. A crystal's have r²SCAN's shift from spin–orbit coupling, which nothing else has, and a glass's lie in the tails of its bands. Against 10 measured activation energies of H₂'s reaction with dangling bonds and of the H's loss, with zero-point terms, HSE06 was 0.35 eV off on average (16% of their size). That missed our marks, but beat predicting no change between like cases. The others' mean misses were: HISS 0.36 eV (17%), r²SCAN 0.39 eV (18%). At the Si and Ge of a channel, its barriers counted from H₂ in the gas were on average 0.33 eV too low (21%), and its energies to free an H atom 0.48 eV too high (18%). Some of the measured barriers count from H₂ dissolved in the oxide, which could move that first error by 0.1 eV (6%) either way. Those are all in Si, SiGe, SiC or SiO₂, and no other material's, passivant's or step's energy was checked. r²SCAN's anharmonic X–H stretches were on average 2.6% from 12 measured ones, some of them on free surfaces. That failed our check, as it did no better between like cases than predicting no change. Against 10 measured levels of dangling bonds at Si and SiC under SiO₂, HSE06 was 0.58 eV off on average (28% of the gap). That failed our check, as it did no better between like cases than predicting no change. On Si its +1/0 levels were on average 0.31 eV too low (28%), and its 0/−1 levels 0.13 eV too high (12%). On SiC those of a C adatom over a second-layer C, which may not be the measured centre, were 2.01 eV too high (62%). Against 46 measured levels of main-group defects in bulk crystals, placed in the middle of such stacks' channels, HSE06 gave a value for 43, and was 0.13 eV off on average (7% of the gap). That missed our marks, but beat predicting no change between like cases. Against 24 measured levels of transition metals placed likewise, HSE06 was 0.18 eV off on average (13% of the gap). That passed our check. Against 9 measured levels in insulators, which are less surely assigned, HSE06 gave a value for 7, and was 0.54 eV off on average (8% of the insulator's calculated gap), mostly too low. That missed our marks, but beat predicting no change between like cases. Against 36 measured valence offsets at insulators, HSE06 was 0.73 eV off on average (36% of their size), mostly too low. That missed our marks, but beat predicting no change between like cases. HSE06's isotropic hyperfine couplings were a median of 22% from 9 measured ones. That missed our marks, but beat predicting no change between like cases. For SiO₂ on Si(110), the HSE06 barrier for holes from Si into amorphous SiO₂, as a mean over its interfaces, is 0.91 eV (20%) under the median of 4 laboratories' measurements. For SiO₂ on Si(110), the HSE06 barrier for electrons from the valence edge of Si into amorphous SiO₂, as a mean over its interfaces, is 0.33 eV (8%) under the median of 2 laboratories' measurements."}, {"for": ["25%: a dangling bond on Si, backed by two O and one Si, with Si₀.₇₅Ge₀.₂₅"], "about": "Plane-wave PAW DFT, with waves that fade out about a cutoff of 510 eV and end at 561, the one k-point (¼, ¼, ¼) and 0.01 eV of Gaussian smearing. The meta-GGA r²SCAN and the screened hybrid HSE06 each relaxed all the atoms, at a fixed lattice. The learned potential PET-MAD proposed the forms. Each defect is in its lowest held charge, and a group such as OH is whole unless a note says otherwise. A layer's band edges are calculated apart, in the same functional on a k-mesh, and lined up by the potential at its inner atoms. They are the bulk material's, and lack a thin layer's confinement, though a monolayer's are those of the lone sheet. A crystal's have r²SCAN's shift from spin–orbit coupling, which nothing else has, and a glass's lie in the tails of its bands. Against 10 measured activation energies of H₂'s reaction with dangling bonds and of the H's loss, with zero-point terms, HSE06 was 0.35 eV off on average (16% of their size). That missed our marks, but beat predicting no change between like cases. The others' mean misses were: HISS 0.36 eV (17%), r²SCAN 0.39 eV (18%). At the Si and Ge of a channel, its barriers counted from H₂ in the gas were on average 0.33 eV too low (21%), and its energies to free an H atom 0.48 eV too high (18%). Some of the measured barriers count from H₂ dissolved in the oxide, which could move that first error by 0.1 eV (6%) either way. Those are all in Si, SiGe, SiC or SiO₂, and no other material's, passivant's or step's energy was checked. r²SCAN's anharmonic X–H stretches were on average 2.6% from 12 measured ones, some of them on free surfaces. That failed our check, as it did no better between like cases than predicting no change. Against 10 measured levels of dangling bonds at Si and SiC under SiO₂, HSE06 was 0.58 eV off on average (28% of the gap). That failed our check, as it did no better between like cases than predicting no change. On Si its +1/0 levels were on average 0.31 eV too low (28%), and its 0/−1 levels 0.13 eV too high (12%). On SiC those of a C adatom over a second-layer C, which may not be the measured centre, were 2.01 eV too high (62%). Against 46 measured levels of main-group defects in bulk crystals, placed in the middle of such stacks' channels, HSE06 gave a value for 43, and was 0.13 eV off on average (7% of the gap). That missed our marks, but beat predicting no change between like cases. Against 24 measured levels of transition metals placed likewise, HSE06 was 0.18 eV off on average (13% of the gap). That passed our check. Against 9 measured levels in insulators, which are less surely assigned, HSE06 gave a value for 7, and was 0.54 eV off on average (8% of the insulator's calculated gap), mostly too low. That missed our marks, but beat predicting no change between like cases. Against 36 measured valence offsets at insulators, HSE06 was 0.73 eV off on average (36% of their size), mostly too low. That missed our marks, but beat predicting no change between like cases. HSE06's isotropic hyperfine couplings were a median of 22% from 9 measured ones. That missed our marks, but beat predicting no change between like cases."}], "members": [{"member": "0%: a dangling bond on Si, backed by two O and one Si, with Si", "note": "At mid-gap HSE06 has the charge +1 when bare, and 0 with the passivant.", "HSE06": -1.49, "HISS": -1.56, "r²SCAN": -1.5}, {"member": "25%: a dangling bond on Si, backed by two O and one Si, with Si₀.₇₅Ge₀.₂₅", "HSE06": -1.53, "HISS": -1.62, "r²SCAN": -1.48}], "agreement": {"margin": 0.05, "all methods": {"on_each_member's_sign": {"agree": 2, "disagree": 0}, "on_each_pair's_order": {"agree": 0, "disagree": 0, "too_close_to_tell": 1}}, "HISS against HSE06": {"on_each_member's_sign": {"agree": 2, "disagree": 0}, "on_each_pair's_order": {"agree": 0, "disagree": 0, "too_close_to_tell": 1}, "mean_difference": -0.08, "mean_absolute_difference_as_percent_of_the_mean_size": 5.3, "mean_absolute_difference_in_changes_between_members_as_percent_of_their_mean_size": null}, "r²SCAN against HSE06": {"on_each_member's_sign": {"agree": 2, "disagree": 0}, "on_each_pair's_order": {"agree": 0, "disagree": 0, "too_close_to_tell": 1}, "mean_difference": 0.02, "mean_absolute_difference_as_percent_of_the_mean_size": 2.0, "mean_absolute_difference_in_changes_between_members_as_percent_of_their_mean_size": null}}}]}